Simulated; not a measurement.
{"subject": "2H-WS₂ with Ti on 4.17% of the W sites (7.7×10²⁰ cm⁻³)", "series": ["Dopants on 4.17% of the W sites of 2H-WS₂ (7.7×10²⁰ cm⁻³)", "Ti on W in 2H-WS₂"], "host": {"name": "2H-WS₂", "space_group": "P6_3/mmc", "conventional_vectors_ang": {"a": [3.17, 0.0, 0.0], "b": [-1.585, 2.746, 0.0], "c": [0.0, 0.0, 12.494]}, "about": "Its lattice was relaxed beforehand in our DFT code, with r²SCAN+rVV10. It's the bulk layered crystal, and not a monolayer. Where the cell has several layers, only one holds a dopant.", "conduction_edge_at": "0.53 of the way from Γ to K", "valence_edge_at": "Γ"}, "cell": {"about": "One neutral dopant in a periodic cell with the undoped lattice, so the dopants form an ordered array, all of them substitutional, with no pairs, clusters or compensating defects. It doesn't show whether so much can be dissolved, or how much of it would be active in a real sample. In particular, one neutral dopant can't form a negative DX centre by taking another's electron.", "formula": "W23S48Ti", "nearest_dopants_apart_ang": 11.0, "vectors_ang": [[0.0, -10.983, 0.0], [-9.511, -5.491, 0.0], [0.0, 0.0, -12.494]]}, "structure": {"method": "r²SCAN+rVV10 in VASP 6.6.1 (our patched build), on a k-mesh of 3×3×3, through Γ, with our own optimiser. PBEsol first relaxed 6 starts with no symmetry in a cell of 72 atoms: the dopant on its site, with its neighbours moved out or in, with a bond broken in either of two ways, and shaken. r²SCAN+rVV10 then relaxed the lowest few there, each with the symmetry that it nearly had, and the best once more with no symmetry and a bond stretched. A form with less symmetry is taken only if it's lower by about 0.03 eV. In r²SCAN+rVV10, a dopant whose valence differs from the replaced atom's began with a moment, and unless one is given lost it, or was lower without it. A hybrid's own relaxation, which wasn't run, might trap a carrier that this leaves free.", "site": "W site, beside 6 S", "point_group": "-6m2", "keeps_the_site's_symmetry": true, "dopant's_move_ang": 0.0, "bonds_ang": ["S 2.414", "S 2.414", "S 2.414", "S 2.414", "S 2.414", "S 2.414"], "the_replaced_atom's_bonds_ang": ["S 2.409", "S 2.409", "S 2.409", "S 2.409", "S 2.409", "S 2.409"], "atoms_near_the_dopant_ang": ["Ti 0.000 0.000 0.000", "S 0.000 1.857 1.542", "S 0.000 1.857 -1.542", "S -1.608 -0.929 1.542", "S -1.608 -0.929 -1.542", "S 1.608 -0.929 1.542", "S 1.608 -0.929 -1.542", "W -1.613 -2.757 0.000", "W 3.194 -0.018 0.000", "W 1.612 -2.757 0.000", "W -1.581 2.775 0.000", "W -3.194 -0.018 0.000", "W 1.581 2.775 0.000", "S 3.153 1.820 1.559", "S 3.153 1.820 -1.559", "S 0.000 -3.641 1.559", "S 0.000 -3.641 -1.559", "S -3.153 1.820 -1.559", "S -3.153 1.820 1.559"]}, "lattice_strain": {"method": "r²SCAN+rVV10 in VASP 6.6.1 (our patched build): the doped cell's stress, less the undoped cell's and corrected for the plane waves' cutoff and the forces left on its atoms, over the host's stiffness. This is the strain that would free the cell, to first order, averaged over the dopant's orientations. It includes the free carriers' own effect. The bands below are at the undoped lattice, and the gap's further change is the undoped host's under this strain, in r²SCAN+rVV10.", "known_error": "Against measured lattices, for 17 dopants in Si, Ge, diamond, GaAs, GaSb and two oxides, the median error in the strain over the dopants' density was 0.25 Å³, or 9%, with every sign right, which passed our check. In those oxides, Nb's in SrTiO₃ was 1% too large, and Sn's in In₂O₃ 37% too small. It has no layered host.", "mean_linear_strain_percent": -0.065, "by_axis_percent": {"across c": 0.382, "along c": -0.959}, "linear_strain_over_the_dopants'_density_ang3": -0.85, "gap's_further_change_eV": -0.055}, "bands": {"method": "Each method is a self-consistent run in VASP 6.6.1 (our patched build) on the structure above, with a Gaussian smearing of 0.08 eV and no spin–orbit coupling. Our own script unfolds its orbitals by projecting them on the host's Bloch states. A doped cell's band edge is where most of the weight of the host's edge state has gone, so the dopant's own states may lie in the gap beyond it. Where the dopant splits degenerate states, an edge or valley is the mean of those that fold onto one k-point of the cell. Changes are from the same cell with no dopant, and an edge's own shift is against the mean potential at the cores of the host's atoms beyond the dopant's neighbours. A share on an atom is that of the weight within all the atoms' spheres. Carriers count as free where over half of their orbital (or 35%, if that gives a whole number of them) lies on the host's few states nearest the edge, or nearly all on its nearest dozen, and the edge itself holds some. Two filled orbitals that share one such state evenly count as one. The plane waves reach 330 eV, with the PAW files S_GW, Ti_sv and W_sv. Levels are from the doped cell's valence edge, and their ranges are over the k-points that were run. The dopant's own are the states with over a quarter of their weight on it, within the energies that were looked at. For these levels, an edge that isn't well defined is taken as the undoped cell's, aligned by the potential at the cores, or, in a cell with no free carriers or partly filled band, as its lowest empty level, if that is higher.", "known_error": "Which of a dopant's carriers are bound, and its own levels, weren't checked against measurements, and one dopant in a cell can't be a mixture of charge states. Mo on 6.25% of In₂O₃'s In sites has no free electrons here in HSE06, though measured Mo-doped films have 2 to 5×10²⁰ cm⁻³. In our tests on F in ZnO and Al in Si, a cutoff of 620 eV with finer grids moved the meta-GGAs' change of gap, Fermi level and mass by at most 1%. For Al in 54 atoms of Si, a finer k-mesh moved HSE06's by 3%, 1% and under 1%. The array's shape matters. For 147 dopants in two shapes of cell, scaled to one concentration, r²SCAN's change of gap differed by a median of 0.012 eV (28% of it), and for one in ten by over 0.04 eV, or more than its own size.", "HSE06, a screened hybrid": {"k_mesh": "2×2×2, shifted off Γ", "spin": "It was run without spin.", "outcome": "It gives no free carriers.", "undoped_gap_eV": 1.576, "conduction_edge": {"shift_eV": 0.064, "weight_kept_percent": 97, "on_the_dopant_percent": 0.8, "split_between": [{"shift_eV": 0.008, "weight_percent": 29}, {"shift_eV": 0.053, "weight_percent": 31}, {"shift_eV": 0.109, "weight_percent": 37}]}, "valence_edge": {"note": "It isn't well defined, since the dopant spreads its weight over levels that lie well apart.", "split_between": [{"shift_eV": -0.685, "weight_percent": 16}, {"shift_eV": 0.303, "weight_percent": 83}]}, "gap_between_the_cell's_filled_and_empty_bands_at_the_k_points_run_eV": 0.281, "next_valleys": [{"band": "conduction", "at": "0.25 of the way from K to H", "from_the_edge_when_undoped_eV": 0.122, "change_eV": 0.006}], "impurity_bands_in_the_gap": [{"mean_eV": 0.06, "range_eV": [-0.02, 0.3], "filled_percent": 0, "on_the_dopant_percent": 15, "on_its_neighbours_percent": 12, "can_hold_electrons": 2}], "energies_looked_at_eV": [-1.4, 3.0]}, "r²SCAN, a meta-GGA": {"k_mesh": "5×5×5, through Γ", "spin": "It was run without spin.", "outcome": "The dopant mixes so strongly with the host's valence band that its holes are neither clearly free nor clearly bound, so they are given no number, Fermi level or mass.", "undoped_gap_eV": 1.149, "gap_change_eV": -0.099, "conduction_edge": {"shift_eV": 0.059, "weight_kept_percent": 96, "on_the_dopant_percent": 0.9, "split_between": [{"shift_eV": 0.03, "weight_percent": 58}, {"shift_eV": 0.1, "weight_percent": 38}]}, "valence_edge": {"shift_eV": 0.158, "weight_kept_percent": 89, "on_the_dopant_percent": 5.6, "split_between": [{"shift_eV": -0.739, "weight_percent": 9}, {"shift_eV": 0.158, "weight_percent": 89}]}, "gap_between_the_cell's_filled_and_empty_bands_at_the_k_points_run_eV": 0.068, "next_valleys": [{"band": "conduction", "at": "0.25 of the way from K to H", "from_the_edge_when_undoped_eV": 0.168, "change_eV": 0.007}]}, "TASK, a meta-GGA made for band gaps": {"k_mesh": "5×5×5, through Γ", "spin": "It was run without spin.", "outcome": "The dopant mixes so strongly with the host's valence band that its holes are neither clearly free nor clearly bound, so they are given no number, Fermi level or mass.", "undoped_gap_eV": 1.374, "gap_change_eV": -0.126, "conduction_edge": {"shift_eV": 0.056, "weight_kept_percent": 95, "on_the_dopant_percent": 0.7}, "valence_edge": {"shift_eV": 0.181, "weight_kept_percent": 88, "on_the_dopant_percent": 5.9, "split_between": [{"shift_eV": -0.726, "weight_percent": 11}, {"shift_eV": 0.181, "weight_percent": 88}]}, "gap_between_the_cell's_filled_and_empty_bands_at_the_k_points_run_eV": 0.112, "next_valleys": [{"band": "conduction", "at": "0.25 of the way from K to H", "from_the_edge_when_undoped_eV": 0.022, "change_eV": 0.016}]}, "LAK, a meta-GGA made for gaps and bonding": {"k_mesh": "5×5×5, through Γ", "spin": "It was run without spin.", "outcome": "The dopant mixes so strongly with the host's valence band that its holes are neither clearly free nor clearly bound, so they are given no number, Fermi level or mass.", "undoped_gap_eV": 1.193, "gap_change_eV": -0.11, "conduction_edge": {"shift_eV": 0.061, "weight_kept_percent": 96, "on_the_dopant_percent": 0.9, "split_between": [{"shift_eV": 0.029, "weight_percent": 56}, {"shift_eV": 0.1, "weight_percent": 40}]}, "valence_edge": {"shift_eV": 0.171, "weight_kept_percent": 89, "on_the_dopant_percent": 5.7, "split_between": [{"shift_eV": -0.743, "weight_percent": 10}, {"shift_eV": 0.171, "weight_percent": 89}]}, "gap_between_the_cell's_filled_and_empty_bands_at_the_k_points_run_eV": 0.109, "next_valleys": [{"band": "conduction", "at": "0.25 of the way from K to H", "from_the_edge_when_undoped_eV": 0.163, "change_eV": 0.011}]}, "agreement": "At the undoped lattice the gap narrows in r²SCAN, TASK and LAK."}, "run_times": ["PBEsol relaxation of a doped cell in VASP, 6 runs (72 atoms): 321 to 728 s each on 16 vCPUs (AMD EPYC, Intel Xeon).", "r²SCAN+rVV10 relaxation of a doped cell in VASP, 2 runs (72 atoms): 858 to 2,289 s each on 32 vCPUs (AMD EPYC, Intel Xeon).", "r²SCAN bands of the doped cell in VASP (72 atoms): 1,111 s on 32 vCPUs (AMD EPYC).", "r²SCAN+rVV10 stress of the doped cell in VASP (72 atoms): 1,565 s on 32 vCPUs (AMD EPYC).", "r²SCAN+rVV10 stress of the undoped cell in VASP (72 atoms): 1,370 s on 32 vCPUs (AMD EPYC).", "r²SCAN bands of the undoped cell in VASP (72 atoms): 862 s on 32 vCPUs (Intel Xeon).", "r²SCAN bands of the undoped cell with carriers in a uniform background in VASP (72 atoms): 816 s on 32 vCPUs (Intel Xeon).", "TASK bands of the doped cell in VASP (72 atoms): 1,188 s on 32 vCPUs (AMD EPYC).", "TASK bands of the undoped cell in VASP (72 atoms): 626 s on 32 vCPUs (AMD EPYC).", "TASK bands of the undoped cell with carriers in a uniform background in VASP (72 atoms): 960 s on 32 vCPUs (AMD EPYC).", "LAK bands of the doped cell in VASP (72 atoms): 1,246 s on 32 vCPUs (AMD EPYC).", "LAK bands of the undoped cell in VASP (72 atoms): 811 s on 32 vCPUs (AMD EPYC).", "LAK bands of the undoped cell with carriers in a uniform background in VASP (72 atoms): 707 s on 32 vCPUs (AMD EPYC).", "HSE06 bands of the doped cell in VASP (72 atoms): 7,566 s on 32 vCPUs (Intel Xeon).", "HSE06 bands of the undoped cell in VASP (72 atoms): 8,889 s on 32 vCPUs (AMD EPYC).", "HSE06 bands of the undoped cell with carriers in a uniform background in VASP (72 atoms): 7,851 s on 32 vCPUs (Intel Xeon)."]}